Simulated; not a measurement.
{"formula": "Pb7SBr12", "space_group": "R-3", "property": "orbital make-up of the electronic states", "method": {"name": "r²SCAN+rVV10, with Löwdin's projections of the states", "program": "our DFT code", "known_error": "In our tests on 61 crystals, our DFT code and VASP agreed within 0.05 eV on a centre and 1 point on a share nine times in ten, but another choice of orbitals often changes a share by 10 to 60% of itself, and typically moves a centre by 0.1 eV, or by 0.3 for an early metal's d and 0.7 for a metal's p."}, "notes": ["Our DFT code projects the states on free atoms' orbitals, made orthogonal by Löwdin's method, and our own script averages over energy, so counts and shares are approximate.", "A shell's centre is the mean energy of the middle 80% of its filled states, over all its element's atoms, and its marks are the means around their 10% and 90% points. Its count includes its share of the bonds, so a formally empty shell has one too.", "Energies are from the valence-band top, and states are counted down to −17 eV. A shell may have gaps between its marks, so its centre is a mean and needn't be a level. Weight in a distant band can pull a mark far out, and the centre too.", "The shares of the highest filled and the lowest empty state are means over any states that are degenerate with them. Those within 0.3 eV can differ, since a flatter band nearby can outweigh that state.", "The rest of the states lies in shells that aren't named, such as most elements' outer s, or in no orbital, as between the atoms.", "These states are calculated without spin–orbit coupling, which would split Br 4p and Pb 6p.", "The remaining notes are on the crystal's structure and ground state.", "Without spin–orbit coupling, the gap in r²SCAN+rVV10 of a halide of Tl or Pb is typically about 10% too narrow.", "With spin–orbit coupling a gap in r²SCAN+rVV10 is usually too narrow, so it needn't be nearer the real one than the gap without."], "structure": {"cell": {"a": 15.283, "c": 10.631}, "sites": [["Pb", "3a", 0, 0, 0], ["Pb", "18f", 0.0488, 0.1793, 0.3354], ["S", "3b", 0, 0, 0.5], ["Br", "18f", 0.0257, 0.591, 0.1611], ["Br", "18f", 0.0472, 0.1789, 0.8317]], "relaxed_in": "r²SCAN+rVV10", "starting_structure": "a calculated one from the Alexandria database"}, "values": {"filled_shells": {"Pb 6s": {"electrons_per_atom": 2.0, "centre_eV": -6.68, "lower_mark_eV": -8.2, "upper_mark_eV": -0.8}, "Pb 6p": {"electrons_per_atom": 1.4, "centre_eV": null, "lower_mark_eV": null, "upper_mark_eV": -1.7}, "S 3p": {"electrons_per_atom": 4.8, "centre_eV": -1.7, "lower_mark_eV": -4.8, "upper_mark_eV": -0.3}, "Br 4p": {"electrons_per_atom": 5.4, "centre_eV": -1.92, "lower_mark_eV": -3.5, "upper_mark_eV": -0.8}}, "shares_within_0.3_eV_of_the_valence_band_top_percent": {"Br 4p": 55, "Pb 6s": 21, "S 3p": 20, "Pb 6p": 2, "the rest": 1}, "shares_within_0.3_eV_of_the_conduction_band_bottom_percent": {"Pb 6p": 75, "Br 4p": 9, "Pb 6s": 1, "the rest": 15}, "shares_of_the_highest_filled_state_percent": {"Br 4p": 50, "S 3p": 25, "Pb 6s": 22, "Pb 6p": 1, "the rest": 1}, "shares_of_the_lowest_empty_state_percent": {"Pb 6p": 77, "Br 4p": 4, "Pb 6s": 1, "the rest": 17}}, "ground_state": {"method": "r²SCAN+rVV10", "program": "our DFT code", "energy_above_hull_meV_per_atom": 61, "magnetic_order": "none"}, "notes_on_the_results": {"notes": ["Part of Pb 6p lies far down, among the s bands, which pull its lower mark down to −13.9 eV, and can pull its centre too, which comes out at −4.00 eV, so neither is given as a value."]}, "run_times": {"this_property": ["Our DFT code, r²SCAN+rVV10 single point with density of states (20 atoms, 3×3×3 k-mesh, 7×7×7 k-mesh for the density of states): 74 s on 16 vCPUs (Intel Xeon)."]}}